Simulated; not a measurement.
{"formula": "Mg3RhGa", "space_group": "Pmmn", "property": "electric field gradients and quadrupole couplings", "method": {"name": "r²SCAN", "program": "dft", "known_error": "In our tests on 74 crystals, 83 quadrupole couplings of various elements lay typically 10% from the measured ones, and within 25% four times in five, though small ones can be far off."}, "notes": ["The gradients are for atoms at rest. Vzz is the tensor's principal value of largest size. A coupling is the size of eQVzz/h, for the isotope's tabulated quadrupole moment Q (Stone, IAEA, INDC(NDS)-0833, 2021). A site's number counts its element's sites in the structure's order."], "caution": "Some of these results are doubtful; see the notes after them.", "structure": {"origin_choice": 2, "cell": {"a": 4.438, "b": 7.792, "c": 5.293}, "sites": [["Mg", "2a", 0.25, 0.25, 0.2442], ["Mg", "4e", 0.25, 0.0566, 0.7185], ["Rh", "2b", 0.25, 0.75, 0.5002], ["Ga", "2b", 0.25, 0.75, 0.0338]], "relaxed_in": "r²SCAN", "starting_structure": "a calculated one from the Alexandria database"}, "values": {"sites": {"Mg1": {"Vzz_1e21_V_per_m2": 2.95, "asymmetry": 0.64, "isotope": "25Mg", "quadrupole_coupling_size_MHz": 14.2, "highest_NQR_line_MHz": 3.99}, "Mg2": {"Vzz_1e21_V_per_m2": -1.12, "asymmetry": 0.48, "isotope": "25Mg", "quadrupole_coupling_size_MHz": 5.37, "highest_NQR_line_MHz": 1.55}, "Rh": {"Vzz_1e21_V_per_m2": 2.9, "asymmetry": 0.86}, "Ga": {"Vzz_1e21_V_per_m2": -8.8, "asymmetry": 0.83, "Vzz_axis": "along c (towards a neighbouring Rh)", "isotope": "69Ga", "quadrupole_coupling_size_MHz": 36.4, "highest_NQR_line_MHz": 20.2}}}, "ground_state": {"method": "r²SCAN", "program": "dft", "energy_above_hull_meV_per_atom": 84, "magnetic_order": "none"}, "notes_on_the_results": {"notes": ["By Löwdin's projections, Ga's p orbital along the axis of Vzz holds 1.15 electrons, and the two across it 1.16 each on average. These counts move charge from anions to cations, so they compare only between sites with like neighbours, and to about 0.03 electron. In our tests an imbalance of under 0.2 electron followed the gradient poorly.", "At Mg1, Mg2 and Rh, a coarser mesh of k-points may change the gradient by up to a quarter, or by 0.04 × 10²¹ V/m² where it is small.", "Where the asymmetry is near 1, Vzz's sign and axis say little.", "The remaining notes are on the crystal's structure and ground state.", "The crystal lies 84 meV per atom above another structure of this formula, one built by analogy with a form of Mg₃RhSn, in space group Cmcm."]}, "run_times": {"this_property": ["r²SCAN single point with electric field gradients, 2 runs (10 atoms): 11 s (1,008 k-points) and 29 s (2,288 k-points) on 16 vCPUs (Intel Xeon).", "r²SCAN single point (10 atoms, 490 k-points): 33 s on 4 vCPUs (Intel Xeon).", "Together these used 13 vCPU-minutes."]}}